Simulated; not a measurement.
{"material": "amorphous Hf₀.₇Y₀.₃O₁.₈₅ on GaN", "family": "amorphous insulators on GaN and silicon carbide", "design": {"channel": "GaN", "host": "Hf", "guest": "Y", "share": 0.3, "nitrogen": 0}, "what": "band alignment of amorphous Hf₀.₇Y₀.₃O₁.₈₅ on GaN(0001)", "method": "The line-up is the mean of 10 stacks in r²SCAN, and the insulator's edges are the median of 6 vibrating cells in dielectric-dependent PBE0. All were quenched with the learned potential PET-MAD. The channel's edges are HSE06's, with spin–orbit coupling. The code is our DFT code, but for the channel's lattice and spin–orbit shift and the permittivity, which are VASP's. The interfaces are abrupt, with no interlayer. A stack has a gap if r²SCAN gives it over 0.3 eV at its one k-point. The others are averaged in, and the barriers are unsound if they are the majority. The optical permittivity is from r²SCAN in VASP.", "check_against_measurements": {"summary": "Barriers for holes were compared with 18 photoemission values from three groups, mostly of simple oxides on GaN. A change of insulator within one group's values was 0.63 eV off, against 1.03 eV for predicting no change, but among the metal oxides alone it was hardly better than predicting no change. Barriers for electrons failed the same check (1.6 eV off, no better than no change), and oxynitrides, the interface's own dipole and the other properties are unchecked.", "properties": {"barrier for holes": {"bar": "missed, with an error in a change of 0.63 eV, where 0.5 was allowed and predicting no change gives 1.03", "least_change_taken_as_resolved": "0.65 eV"}}, "failed": {"barrier for electrons": "an error in a change of 1.63 eV, against a bar of 0.50 and 1.60 for predicting no change"}}, "known_limit": "Against 12 measured cases on GaN and SiC, ten of this method's conduction edges were within about 0.8 eV, as often high as low. MgO's was about 3 eV too low, and that of an oxide of Al and Ti 1.5 eV too high. So a change in the barrier for electrons between insulators was no better than predicting none.", "caveats": ["By our own rule, a cell is partly crystallised if its cations' strongest Bragg peak is over half a perfect crystal's. Glassy ones have 0.15 to 0.4 of it, and some lie between.", "The hybrid's gaps of these glasses can miss those of real films by about 2 eV either way. Silica's is 9.9 eV against a measured 8.9 (Afanas'ev and Stesmans, 2000), and MgO's barriers on GaN are 2.3 eV for holes and 0.1 for electrons, against a measured 1.2 and 2.8 (Supardan and colleagues, 2019)."], "against_photoemission": "This very pair wasn't compared. In the check's HfO₂ on GaN, the barrier for holes is 0.31 eV above the median of 2 series of measurements (whose values span 1.3 eV). This design may miss by another amount.", "percent_of_stacks_with_a_gap": 100.0, "channel_gap_ev": 3.154, "values": {"electron_barrier_ev": 1.862, "hole_barrier_ev": 1.172, "insulator_gap_ev": 6.188, "density_g_cm3": 7.863, "optical_permittivity": 4.006}, "standard_errors_of_sampling": {"electron_barrier_ev": 0.117, "hole_barrier_ev": 0.107, "insulator_gap_ev": 0.085, "density_g_cm3": 0.111, "optical_permittivity": 0.06}, "partly_crystallised_but_counted_with_the_rest": {"stacks": "0 of 10", "cells_of_the_glass": "1 of 6"}, "definitions": "The barrier for holes is the channel's valence edge less the insulator's, and that for electrons is the insulator's conduction edge less the channel's. By our own rule, the glass's valence edge passes over one filled level for every 20 anions, which in oxides usually puts it 0.2 to 0.7 eV under the highest, and with nitrogen can put it further. Its conduction edge passes over up to as many empty levels that are spread over fewer than ten atoms.", "run_times": ["r²SCAN and HSE06 on the channel's crystal in our DFT code (4 atoms): 11 s on 16 vCPUs (Intel Xeon).", "melt, quench and vibrations of the glass with PET-MAD, 6 runs (97 atoms): 1,533 to 2,542 s each on 4 vCPUs (AMD EPYC).", "r²SCAN relaxation of the glass in our DFT code, 6 runs (97 atoms): 140 to 791 s each on 16 vCPUs (AMD EPYC, Intel Xeon).", "levels of the glass in our DFT code, once with HSE06 and twice with dielectric-dependent PBE0, 6 runs (97 atoms): 467 to 721 s each on 16 vCPUs (AMD EPYC, Intel Xeon).", "melt and quench of the insulator on the channel with PET-MAD, 10 runs (291 atoms): 1,187 to 2,361 s each on 16 vCPUs (AMD EPYC, Intel Xeon).", "r²SCAN relaxation of the stack in our DFT code, 10 runs (381 atoms): 486 to 1,016 s each on 16 vCPUs (AMD EPYC, Intel Xeon)."]}